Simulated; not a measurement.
{"formula": "Ba2AgSi3", "space_group": "Fmmm", "property": "optical response and colour of a metal", "method": {"name": "r²SCAN", "program": "dft", "known_error": "In our tests on 21 metals, its reflectance near 633 nm missed the measured one by 4 percentage points in the median, but by 19 to 28 in copper, TiN and AuAl₂, and in an earlier test by 38 in VN."}, "notes": ["The spectrum is that of independent particles, without local fields or spin–orbit coupling. The free electrons' damping isn't calculated, but taken as 0.1 eV. The transitions between bands are smeared by 0.1 eV, and their lifetimes, which would smooth peaks and dips, are left out.", "A reflectance is a flat surface's at normal incidence, and the colour is that of its mirror reflection in daylight. They and ε are means over polarisations. The film is free-standing and has that mean ε, and the sunlight is AM1.5G. The sphere is far smaller than the wavelength, and a value for a range is a mean over photon energy."], "caution": "Some of these results are doubtful; see the notes after them.", "structure": {"cell": {"a": 8.626, "b": 9.969, "c": 14.893}, "sites": [["Ba", "8f", 0.25, 0.25, 0.25], ["Ba", "8h", 0, 0.2478, 0], ["Ag", "8i", 0, 0, 0.3334], ["Si", "8i", 0, 0, 0.1593], ["Si", "16n", 0.2408, 0, 0.08]], "relaxed_in": "r²SCAN", "starting_structure": "a calculated one from the Alexandria database"}, "values": {"unscreened_plasma_energy_of_free_electrons_eV": null, "polarisation_of_plasmon_and_onset": "none, as they are those of the mean ε", "lowest_plasmon_eV": null, "interband_onset_eV": null, "reflectance_percent": {"450 nm": 39, "550 nm": 41, "633 nm": 39, "650 nm": 38}, "permittivity_at_633_nm": {"ε1": 10, "ε2": 11}, "interband_ε2": {"0.5 eV": 6.3, "0.75 eV": 17, "1 eV": 21, "1.25 eV": 12, "1.5 eV": 9.8, "2 eV": 11, "3 eV": 13, "5 eV": 7.2}, "colour_CIELAB": {"L*": 70, "a*": -4, "b*": 1, "C*": 4}, "sunlight_absorbed_by_an_opaque_piece_percent": 59, "daylight_through_a_10_nm_film_percent": 32, "width_of_hyperbolic_range_eV": 0.0, "absorption_of_a_small_sphere_in_water_um2_per_um3": {"400 to 700 nm": 11, "700 to 1350 nm": 5.8}, "mean_interband_ε2_from_800_to_2500_nm": 14}, "ground_state": {"method": "r²SCAN", "program": "dft", "energy_above_hull_meV_per_atom": 0, "magnetic_order": "none"}, "notes_on_the_results": {"notes": ["In this method it is a semimetal, whose few free carriers depend on how the Fermi level is smeared. Their plasma energy comes out about 1.0 eV (1.3 along a, 0.9 along b and 0.9 along c), which is too rough to count as a value, and the plasmon gets none either.", "Up to 8 eV, the mean ε₂ of the transitions between bands has local peaks of 26 at 0.9 eV and 14 at 3.3 eV. It is already over 1 at 0.3 eV, the lowest energy that is looked at, so no onset is given.", "At 633 nm, by axis, ε is 9.5 + 17i along a, 9.0 + 4.4i along b and 12 + 13i along c. Depending on the polarisation, it reflects 45% along a, 28% along b and 42% along c, a contrast of 17 points.", "Between 0.5 and 5 eV, a small sphere of it in water absorbs with its most prominent peak at 1.36 eV, where its cross-section for each volume is 7.7 μm² per μm³ and ε is 2.1 + 6.6i for the polarisation that absorbs most. By 5 eV that cross-section has risen further, to 70. The sphere's plasmon needs ε₁ near −3.5 and a small ε₂.", "From 3.37 eV to 5.82 eV, ε₁ is negative for one polarisation and positive for another. But to count as hyperbolic it has to be larger in size than ε₂ in both, and no such range is 0.05 eV wide. Within that stretch it comes nearest at 4.00 eV, where ε is −1.8 + 10i along a, 5.3 + 7.7i along b and −4.7 + 9.9i along c."]}, "run_times": {"this_property": ["r²SCAN single point with independent-particle optics (12 atoms, 192 k-points, 48-point k-mesh for the optics, 160 bands, k·p interpolation between the k-points): 99 s on 4 vCPUs (AMD EPYC)."]}}